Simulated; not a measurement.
{"step": "AlClI* → AlI* + Cl*", "face": "γ-TiAl(110)", "about": "Part of a network of reactions for the thermal atomic layer deposition of TiAl on itself. The slab was cut from the crystal at rev-vdW-DF2's lattice (a = 2.808, c = 4.064 Å), and is 8.4 Å thick, with its lowest 57% of atoms held and Al outermost. Its indices are those of the usual four-atom cell, whose a is √2 times that one. In rev-vdW-DF2 it had the lowest surface energy, by only 1 to 3%, of 8 endings of 5 low-index faces that aren't polar, each in its smallest cell, at chemical potentials midway between those of the film's equilibria with its two neighbouring solids. In rev-vdW-DF2's tests of this slab with Cl, CO and an adatom, a finer k-mesh than the energies' moved an energy of adsorption by up to 0.02 eV (1.3%), a wider cell (where the site was the same) by 0.02 eV (1.4%), and more held layers by 0.09 eV (6.0%), where the percentages are of those energies' mean size. The film is taken to be this form of the crystal, though it may grow in another, or be amorphous. The clean slab has no moment in rev-vdW-DF2, but r²SCAN+rVV10 has a magnetic state that is 5 meV an atom lower, which isn't used.", "method": "Plane-wave PAW DFT in our DFT code. rev-vdW-DF2 made the structures and vibrations, from starts that learned potentials proposed, and r²SCAN+rVV10, optB88-vdW and RPBE are single points on those structures. optB88-vdW is close kin to rev-vdW-DF2, so their agreement shows little, and RPBE has no dispersion, so it binds large fragments too weakly. A star marks what is adsorbed. Each fragment is alone in its cell on a clean face, where a film that grows is crowded and rough. Energies are electronic, with no zero-point energy unless they say so. The slab is Al48Ti36, with its lowest 48 atoms held, in a cell of 1.37 nm² by 25 Å, with a dipole correction. Its k-mesh is 2×2 shifted for structures and 3×3 for energies, which are extrapolated from a Gaussian smearing of 0.2 eV. Each energy had a search for lower electronic states. rev-vdW-DF2's also tested for a magnet, and the other methods have spin only where it found one. Wavenumbers are with the slab held still, so by the reduced mass the stretch of a bond to one of its atoms is too low, by up to about half where that atom is much the lighter. Reactants and products are each at their lowest found, and apart, from runs that aren't among those timed here. Atoms count as bonded within 1.22 times the sum of their covalent radii plus 0.1 Å, and hollows of different stacking aren't told apart.", "search": "The learned potential PET-MAD began 18 scans and 40 guesses with the bonds half made, and refined the lowest, which it also tried at 24 other places. Another learned potential climbed from 32 copies of the lowest tops. DFT tried 3 of the lowest paths, and a lower one may exist. Moves between sites and conformers are taken to be faster than the step. One calculator jumped between all these structures, which is the likely cause of any warning on its trajectory's energy.", "known_errors": ["Against 15 barriers of small molecules on Ru, Rh, Ir and NiAl, derived from measurements (three are those of functionals that match molecular beams, one of them RPBE), the mean absolute error was 0.41 eV (46% of the mean size) in rev-vdW-DF2, 0.50 (55%) in r²SCAN+rVV10, 0.35 (39%) in optB88-vdW and 0.16 (18%) in RPBE. On average rev-vdW-DF2 put the 7 from the gas 0.56 eV (77%) too low, the 5 splittings on the surface 0.29 eV (31%) too low and the 3 recombinations 0.28 eV (22%) too high. In rev-vdW-DF2, 29 differences between them of over 0.2 eV (0.87 on average) were 58% off, and 86% had the right sign. So rev-vdW-DF2 missed our pass mark (0.2 eV and 25%, with differences under 50% off and 85% right in sign). RPBE met it. Trends between faces are barely tested. No measured case had a halogen, a precursor or a large ligand, or was on Mo or a silicide.", "In all 26 whole reactions that were checked against tabulated enthalpies (of metal halides, carbonyls and RuO₄), all four methods put the way from the gaseous precursor to the film too far uphill, by a mean 1.6 to 1.9 eV a molecule (47% to 57% of the mean size). Their spread doesn't show this error, and how it's shared among the steps is unknown.", "A random 162 steps were searched again on PET-MAD alone, about three times as hard and from another seed. In rev-vdW-DF2 its top was over 0.1 eV lower (about 14% of a typical barrier) in 24, and that much higher in 11. Only 10 of the lower ones were converged saddles that lead to the products, and those were at most 0.5 eV lower.", "As a test of the program alone, VASP made r²SCAN+rVV10 single points on the same structures for 1099 steps of smaller fragments without spin. Its barriers differed from our DFT code's by a mean 0.004 eV (0.6% of their mean size), and by at most 0.03."], "outcome": "The top is a saddle that was converged on DFT's forces, with a negative curvature along its mode. DFT relaxations from its two sides gave the structures before and after it. Those could stop at 0.05 eV/Å, so either may be a shelf and no true minimum.", "top_above_the_reactants_eV": {"rev-vdW-DF2": 0.34, "r²SCAN+rVV10": 0.39, "optB88-vdW": 0.32, "RPBE": 0.33, "range": "0.07 eV, 20% of their mean size (0.07 eV without RPBE)"}, "reaction_energy_eV": {"rev-vdW-DF2": 0.26, "r²SCAN+rVV10": 0.29, "optB88-vdW": 0.25, "RPBE": 0.22, "range": "0.07 eV, 27% of their mean size (0.04 eV without RPBE)", "signs": "agree"}, "rates": {"about": "By transition-state theory, at kT/h over the highest in free energy of the top and the two sides, with no tunnelling, diffusion or count of equivalent paths. Where two fragments meet, a constant is per site, and is to be multiplied by both coverages. The adsorbate's atoms vibrate harmonically on a rigid slab, with imaginary modes and those under 50 cm⁻¹ raised to that, which understates the entropy of what is loosely bound.", "°C": [200, 300, 400], "forward": {"rev-vdW-DF2_zero_point_change_to_the_top_eV": -0.01, "rev-vdW-DF2_prefactor_over_the_top_at_300_°C_per_s": "3.4e+12", "log10_rate_constant_per_s": {"rev-vdW-DF2": [8.9, 9.6, 10.0], "r²SCAN+rVV10": [8.4, 9.2, 9.7], "optB88-vdW": [9.2, 9.8, 10.2], "RPBE": [9.1, 9.7, 10.2], "range": [0.8, 0.6, 0.5], "range_without_RPBE": [0.8, 0.6, 0.5]}}, "backward": {"rev-vdW-DF2_zero_point_change_to_the_top_eV": 0.0, "rev-vdW-DF2_prefactor_over_the_top_at_300_°C_per_s": "2.4e+12", "log10_rate_constant_per_s": {"rev-vdW-DF2": [11.5, 11.7, 11.8], "r²SCAN+rVV10": [11.3, 11.5, 11.6], "optB88-vdW": [11.6, 11.8, 11.9], "RPBE": [11.3, 11.5, 11.6], "range": [0.3, 0.3, 0.3], "range_without_RPBE": [0.3, 0.3, 0.3]}}}, "in_rev-vdW-DF2": {"apart": {"AlClI*": "Al to 4 Al and 1 Ti; Cl to 1 Al; I to 1 Al", "AlI*": "Al to 4 Al and 1 Ti", "Cl*": "Cl to 2 Al"}, "along_the_path": {"before": {"eV_against_the_top_on_the_structures_mesh": -0.34, "parting_Al1–Cl2_Å": 2.28, "bonded": "Al to 4 Al and 1 Ti; Cl to 1 Al; I to 1 Al"}, "top": {"eV_against_the_top_on_the_structures_mesh": 0.0, "parting_Al1–Cl2_Å": 3.42, "bonded": "Al to 4 Al and 1 Ti; Cl to 1 Al"}, "after": {"eV_against_the_top_on_the_structures_mesh": -0.1, "parting_Al1–Cl2_Å": 3.85, "bonded": "Al to 4 Al and 1 Ti; Cl to 2 Al"}}, "at_the_top": {"bonds_to_the_slab_Å": {"Al1–Ti(s)": [2.54], "Al1–Al(s)": [2.73, 2.76, 2.93, 2.96], "Cl2–Al(s)": [2.24]}, "own_bonds_Å": {"Al1–I3": 2.5}, "bader_charge_e": -1.12, "bader_charges_e": {"Al1": 0.4, "Cl2": -0.83, "I3": -0.68}, "work_function_eV": {"clean": 4.29, "with_it": 4.78}, "d_band_centre_of_the_bonded_atoms_when_clean_eV": 1.13, "largest_move_of_a_slab_atom_Å": 0.22, "wavenumbers_cm-1": "46i 17 28 58 84 109 202 258 408", "structure_Å": "Al1 0.00 0.00 1.20; Cl2 -2.10 -2.49 2.23; I3 0.35 0.46 3.64; Ti(s) -0.06 -0.29 -1.32; Al(s) -2.20 1.14 -0.01; Al(s) 2.17 1.12 -0.02; Al(s) 2.09 -1.67 0.00; Al(s) -2.20 -1.67 0.15"}}, "run_times": ["a search for a fragment's poses with the learned potential PET-MAD (87 atoms): 822 s on 16 vCPUs (Intel Xeon).", "a search for a step's saddles with the learned potential PET-MAD (87 atoms): 903 s on 16 vCPUs (AMD EPYC).", "rev-vdW-DF2 search for a saddle and its ends in our DFT code, with the learned potential PET-MAD choosing the steps, 2 runs (87 atoms): 294 to 546 s each on 16 vCPUs (AMD EPYC).", "rev-vdW-DF2 relaxation of a slab in our DFT code (84 atoms): 24 s on 16 vCPUs (AMD EPYC).", "rev-vdW-DF2 single point on a slab in our DFT code, with a search for lower electronic states, 3 runs (84 to 87 atoms): 22 to 260 s each on 16 vCPUs (AMD EPYC).", "r²SCAN+rVV10 single point on a slab in our DFT code, with a search for lower electronic states, 2 runs (84 to 87 atoms): 85 to 195 s each on 16 vCPUs (AMD EPYC, Intel Xeon).", "optB88-vdW single point on a slab in our DFT code, with a search for lower electronic states, 2 runs (84 to 87 atoms): 35 to 62 s each on 16 vCPUs (AMD EPYC).", "RPBE single point on a slab in our DFT code, with a search for lower electronic states, 2 runs (84 to 87 atoms): 26 to 47 s each on 16 vCPUs (AMD EPYC, Intel Xeon).", "searches for saddles and their ends with a learned potential, and not DFT (87 atoms): 8 s on one shared H100.", "rev-vdW-DF2 force constants of an adsorbate by finite differences in our DFT code (87 atoms): 198 s on 16 vCPUs (AMD EPYC)."]}